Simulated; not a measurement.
{"conductor": "Ag (fcc)", "boundary": "Σ17 (410)[001] symmetric tilt boundary", "disorientation_deg": 28.1, "series": ["The resistance of grain boundaries in Ag (fcc): symmetric tilt about [001]", "The resistance of the Σ17 (410)[001] symmetric tilt boundary in cubic conductors"], "method": "Landauer transmission at zero bias between two semi-infinite perfect crystals, from plane-wave PAW DFT in our DFT code, in r²SCAN, PBEsol and LAK (the meta-GGA of Lebeda, Aschebrock and Kümmel), all on one structure. The junction's potential comes from a slab of 99 atoms, with about 15 Å or more of each crystal, k-points that span 38 Å or more, a Gaussian smearing of 0.1 eV and no search for lower electronic states. Each crystal's potential comes from a bulk run of its own. The plane waves fade out smoothly around 420 eV in r²SCAN, 330 eV in PBEsol and 570 eV in LAK. The conductance per area, G, is averaged over the electrons' energies at 300 K, with the atoms at rest, and is summed over 1,515 inequivalent k-points in r²SCAN, which the program refined. With G₁ and G₂ the perfect crystals' ballistic conductances, the specific resistance is 1/G − (1/G₁ + 1/G₂)/2, a formula that takes the arriving electrons' directions to be randomised. 1 fΩ m² is 10⁻¹⁵ Ω m². In r²SCAN, PBEsol and LAK we left out the program's second self-consistent run, at 300 K and on refined k-points.", "structure_found_by": "The clean boundary is flat, ordered and at 0 K. 2,292 trials on interatomic potentials, ranked by the learned potential PET-MAD, proposed its forms. r²SCAN relaxed the best in a periodic bicrystal, whose boundaries are about 13 Å apart, and this is the lowest that ended soundly, or the simplest that ties with it. It was then set between two perfect crystals at r²SCAN's lattice, which were held at the offset of that bicrystal's grains, and r²SCAN relaxed the 20 Å between them again, in a slab with about 7 Å or more of each.", "tests": "On 15 ordered grain boundaries in 11 conductors, 25 Å of each crystal in the slab changed the resistance by at most 0.5%. Relaxing a region about 10 Å thicker around each of those boundaries changed its resistance by at most 2%. As a second code, SIESTA with TBtrans repeated 200 of our smaller ordered boundaries in PBEsol, on the same structures and by the same formula. Of those, 95 had a guest, and 183 were drawn at random. It gave no result on 2 more. Our DFT code's whole resistance differed from SIESTA's by a median 1.3%, and by at most 20%.", "lab_check": "This method missed its lab check. As a share of what measured polycrystals show for each boundary crossed, which is itself uncertain by up to twofold, the median resistance of clean coincidence boundaries was about 90% in Al, 20% in Cu and 20% in Ni. Against less certain measurements it was about 50% in Au and 80% in Mo. Aluminium's coherent twin resisted 9 times as much as in its one measurement, in each of two programs. Earlier studies by this method missed too, as real boundaries in bulk metals resisted more than the calculated ones.", "results": {"r²SCAN": {"specific_resistance_fOhm_m2": 0.125, "conductance_per_fOhm_m2": 0.7865, "perfect_crystal's_ballistic_conductance_per_fOhm_m2": 0.873, "percent_of_channels_reflected": 9.86, "program's_estimate_of_the_k_sum's_error_in_the_conductance_percent": 0.2}, "PBEsol": {"specific_resistance_fOhm_m2": 0.135, "conductance_per_fOhm_m2": 0.7792, "perfect_crystal's_ballistic_conductance_per_fOhm_m2": 0.87, "percent_of_channels_reflected": 10.5, "program's_estimate_of_the_k_sum's_error_in_the_conductance_percent": 0.2}, "LAK": {"specific_resistance_fOhm_m2": 0.12, "conductance_per_fOhm_m2": 0.7887, "perfect_crystal's_ballistic_conductance_per_fOhm_m2": 0.871, "percent_of_channels_reflected": 9.44, "program's_estimate_of_the_k_sum's_error_in_the_conductance_percent": 0.1}}, "range_across_methods_as_percent_of_their_mean": 11.8, "resistivity_that_one_such_boundary_across_a_line_every_10_nm_would_add_uOhm_cm": {"r²SCAN": 1.25, "PBEsol": 1.35, "LAK": 1.2}, "copper_calculated_likewise": {"boundary": "Σ17 (410)[001] symmetric tilt boundary", "specific_resistance_fOhm_m2": {"r²SCAN": 0.127, "PBEsol": 0.126, "LAK": 0.132}, "this_boundary's_over_that": {"r²SCAN": 0.98, "PBEsol": 1.1, "LAK": 0.91}}, "the_boundary": {"about": "In r²SCAN, for the clean boundary in the periodic bicrystal. A bond joins atoms within 3.5 Å. An atom is disturbed if its neighbours lie, as a root mean square, over a tenth of the shortest bond from their places in either grain.", "lattice_constants_A": [4.105, 4.105, 4.105], "energy_J_m2": 0.558, "excess_volume_A3_per_A2": 0.37, "repeat's_area_A2": 34.7, "the_boundary's_plane_is": "a mirror", "disturbed_atoms_per_nm2": 20.1, "net_bonds_missing_per_nm2": 8.6, "shortest_distances_A": {"bicrystal": {"Ag–Ag": 2.67}, "bulk": {"Ag–Ag": 2.9}}}, "its_electrons": {"method": "r²SCAN", "percent_reflected_at_0.15_eV_below_the_Fermi_level_at_it_and_0.15_eV_above": [9.1, 9.8, 11], "least_and_most_Bader_charge_e": {"between_the_crystals": {"Ag": [-0.04, 0.05]}, "in_the_lower_crystal": {"Ag": 0.0}}}, "structure": {"repeat_in_the_plane_A": [[4.105, 0.0, 0.0], [-2.0525, 8.4628, 0.0]], "lower_crystal": {"fills_the_heights_below_A": 3.419, "vectors_A": [[-4.105, 0.0, 0.0], [-2.0525, -8.4628, 0.0], [-2.0525, -1.9912, 0.4978]], "atoms_A": [["Ag", 2.053, 0.0, 6.655]]}, "atoms_between_A": [["Ag", 0.0, 3.487, 3.677], ["Ag", 2.053, 1.498, 4.167], ["Ag", 2.053, 7.968, 4.661], ["Ag", 0.0, 5.969, 5.16], ["Ag", 2.053, 3.973, 5.677], ["Ag", 0.0, 1.986, 6.173], ["Ag", 2.053, 0.0, 6.651], ["Ag", 2.053, 6.473, 7.147], ["Ag", 0.0, 4.477, 7.66], ["Ag", 2.053, 2.466, 8.178], ["Ag", 0.0, 0.488, 8.658], ["Ag", 0.0, 7.0, 9.141], ["Ag", 2.053, 4.995, 9.611], ["Ag", 0.0, 2.916, 10.135], ["Ag", 2.053, 0.958, 10.755], ["Ag", 2.053, 7.576, 11.171], ["Ag", 0.0, 5.454, 11.537], ["Ag", 2.053, 3.4, 11.977], ["Ag", 0.0, 7.994, 13.309], ["Ag", 0.0, 1.625, 13.309], ["Ag", 2.053, 5.876, 13.309], ["Ag", 2.053, 3.4, 14.642], ["Ag", 0.0, 5.454, 15.082], ["Ag", 2.053, 7.576, 15.448], ["Ag", 2.053, 0.958, 15.864], ["Ag", 0.0, 2.916, 16.484], ["Ag", 2.053, 4.995, 17.008], ["Ag", 0.0, 7.0, 17.478], ["Ag", 0.0, 0.488, 17.961], ["Ag", 2.053, 2.466, 18.441], ["Ag", 0.0, 4.477, 18.959], ["Ag", 2.053, 6.473, 19.472], ["Ag", 2.053, 0.0, 19.968], ["Ag", 0.0, 1.986, 20.446], ["Ag", 2.053, 3.973, 20.941], ["Ag", 0.0, 5.969, 21.459], ["Ag", 2.053, 7.968, 21.958], ["Ag", 2.053, 1.498, 22.452], ["Ag", 0.0, 3.487, 22.942]], "upper_crystal": {"fills_the_heights_above_A": 23.2, "vectors_A": [[4.105, 0.0, 0.0], [2.0525, 8.4628, 0.0], [2.0525, 1.9912, 0.4978]], "atoms_A": [["Ag", 2.053, 0.0, 19.964]]}}, "run_times": ["r²SCAN relaxation between two leads, in our DFT code (67 atoms): 76 s on 32 vCPUs (AMD EPYC 9755).", "r²SCAN transmission in our DFT code (99 atoms): 98 s on one H100.", "PBEsol transmission in our DFT code (99 atoms): 108 s on one H100.", "LAK transmission in our DFT code (99 atoms): 126 s on one H100."]}